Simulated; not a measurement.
{"material": "amorphous SiO₂/largely crystalline HfO₂ with an oxide layer of 75% Pm and 25% Mg", "family": "dipole layers between amorphous silica and largely crystalline hafnia", "design": {"dopant": "Pm", "codopant": "Mg", "share": 25}, "added_cations_1e14_per_cm2": {"Mg": 1.81, "Pm": 5.44}, "method": "Learned potentials made this structure. NEP89 quenched the two films, and PET-MAD relaxed them, and then, with every mass set to 25 u, melted the middle of the stack at 5000 K, held it at 3200 K for 4.5 ps, cooled it to 1400 K in 9 ps and then to 100 K, and relaxed it. r²SCAN in our DFT code at 500 eV (PAW, Γ point, dipole correction) then relaxed it for up to 12 steps, towards 0.12 eV/Å. Atoms tagged 0 stayed where the potentials put them, and those tagged 2 moved as one body. The undoped stacks' and crystalline oxides' values were calculated beforehand in our DFT code, with the same PAW files. A threshold shift is the vacuum step of a blank, which is the same stack with a layer of HfO₂, less this stack's. The learned potential is poor for open 4f shells, so it melted La in place of Pm, and only the DFT relaxation tells the two apart. There Pm is trivalent, with its 4f electrons held in the core, so their levels are left out of the gap.", "check_against_measurements": "This method missed its check: for six elements, differences between mean shifts were 0.32 V off, where 0.25 was allowed and predicting no change gives 0.44. That supports a large change's direction, and not its size. The other quantities are unchecked. No measured shift was compared for Pm.", "limits": "There is no silicon channel, gate metal or fixed charge, and the layer was put at the interface by hand. The potentials have no explicit long-range electrostatics. PET-MAD's energies favour large dipoles more than r²SCAN's do, so it probably exaggerates differences between layers. The slab's free faces can set its gap. The melt's height is fixed by an assumed volume for each oxide, which the added thickness mostly repeats.", "note": "This is one small glass. Its step scatters from glass to glass by 0.6 to 1.2 V, depending on the layer, so only the mean of many is a prediction. A state's shares are as our DFT code divides it among the atoms, and another division would give other shares.", "caution": "Some of these results are doubtful; see the notes after them.", "zero_of_the_shifts": "The blank only adds HfO₂ to HfO₂, which should shift nothing, yet its vacuum step lies 0.26 ± 0.05 V from that of the stack with no layer, for an unknown cause. So the zero of these shifts is unsure by about that much, and those from the blank were mostly more negative than the measured ones.", "threshold_shift_of_all_cells_V": {"mean": -0.619, "standard_error": 0.078, "cells": 128, "mean_from_the_stack_with_no_layer": -0.355}, "r2SCAN": {"vacuum_step_hafnia_less_silica_eV": -0.671, "slab_gap_eV": 3.733, "highest_filled_state_shares": {"O": 0.95, "Si": 0.0, "Hf": 0.01, "Pm": 0.03, "Mg": 0.01}, "lowest_empty_state_shares": {"O": 0.56, "Si": 0.35, "Hf": 0.01, "Pm": 0.08, "Mg": 0.0}, "threshold_shift_V": -0.42, "largest_force_left_eV_per_angstrom": 0.094, "dopants": {"Mg": {"effective_coordination_number": 4.24, "oxygen_bond_angstrom": 2.002, "share_of_its_oxygens_on_Si": 0.33, "share_of_its_oxygens_on_Hf": 0.44}, "Pm": {"effective_coordination_number": 4.78, "oxygen_bond_angstrom": 2.343, "share_of_its_oxygens_on_Si": 0.35, "share_of_its_oxygens_on_Hf": 0.61}}, "Si_O_Si_bridges": 45, "oxygens_on_one_Si": 7, "O_O_bonds": 0}, "structure_from_the_learned_potentials": {"cell_angstrom": [10.5, 10.5, 29.0], "elements": "O O O Si O O Si Si O O O O O O Si O O Si Si O O O Si O O Si Si Si Si O O O Si Si O O O O O O O O O Si O Si O O O O O O Si Si Si O Si O Si O Si O O Si O Si Si O O O O O O O Hf Hf O O O Hf O O O Hf O Hf Hf O O O O Hf O Hf O O Hf O Hf O Hf O O Hf O Hf O O O O O O Hf O O O O Hf Hf Hf O O O O O Hf O Hf O O O Hf Hf Hf O O Hf O Hf O O O O O O O O Pm Pm Mg Pm Pm O O Mg Pm O O O O O Pm O", "tags": "0101010001001100011110011111000000101000011100110011001110000000111100112121111221111222211111112111122221221222211122112221111212112112212211211111111111111111111", "positions_angstrom": [[1.491, 1.993, 8.693], [2.626, 3.65, 10.448], [9.067, 2.102, 5.188], [6.447, 4.439, 12.071], [9.126, 8.83, 7.345], [2.724, 4.076, 13.12], [10.117, 4.784, 8.069], [3.852, 3.66, 6.357], [1.049, 8.034, 7.412], [6.078, 8.216, 9.435], [8.272, 7.332, 5.345], [5.706, 0.946, 7.915], [7.401, 2.086, 9.715], [0.549, 9.96, 9.084], [5.2, 6.271, 6.971], [8.322, 10.027, 5.15], [3.523, 3.583, 7.917], [0.706, 0.968, 9.711], [3.557, 3.732, 11.812], [9.969, 5.926, 12.096], [7.563, 5.208, 11.098], [2.605, 4.09, 5.444], [10.39, 8.672, 8.348], [2.352, 8.701, 12.579], [6.3, 5.09, 13.522], [8.34, 2.115, 11.077], [7.792, 9.981, 12.727], [9.19, 4.935, 11.128], [1.323, 4.971, 5.819], [8.034, 4.657, 5.541], [4.728, 7.453, 5.965], [4.507, 6.543, 8.419], [7.152, 0.854, 8.666], [3.943, 8.838, 6.261], [3.44, 8.067, 10.252], [4.949, 4.838, 6.267], [9.92, 4.861, 9.655], [9.481, 3.463, 7.365], [6.614, 1.457, 5.469], [8.233, 0.871, 7.447], [0.058, 4.29, 5.079], [7.603, 10.131, 9.536], [1.769, 0.813, 11.044], [4.452, 8.028, 9.01], [1.112, 4.947, 7.447], [1.286, 8.006, 5.799], [9.852, 1.556, 10.258], [3.812, 1.497, 9.59], [4.82, 10.1, 5.834], [6.773, 6.34, 7.232], [9.276, 3.385, 11.695], [9.245, 8.1, 9.641], [9.26, 3.594, 5.748], [5.319, 1.043, 6.324], [2.874, 2.748, 9.103], [4.315, 9.164, 15.07], [3.442, 0.936, 11.06], [9.29, 6.03, 7.43], [9.034, 8.709, 5.721], [0.013, 8.662, 5.071], [8.076, 6.075, 6.348], [2.578, 8.879, 5.411], [1.52, 6.485, 5.322], [8.101, 0.973, 5.824], [8.89, 9.261, 13.653], [3.75, 8.569, 11.771], [7.612, 8.614, 9.974], [4.812, 7.666, 12.47], [3.565, 8.89, 7.84], [4.25, 2.17, 5.928], [4.933, 4.475, 11.413], [8.442, 0.805, 12.067], [6.919, 5.346, 23.222], [0.852, 1.711, 17.997], [4.207, 5.583, 23.322], [4.686, 8.67, 19.669], [5.232, 2.301, 15.018], [5.621, 0.062, 20.053], [7.532, 4.122, 20.148], [4.323, 1.68, 23.362], [8.231, 0.231, 23.364], [2.611, 5.592, 17.901], [0.72, 8.403, 14.587], [9.426, 8.888, 19.513], [1.962, 3.484, 16.23], [6.988, 7.273, 22.536], [1.424, 3.539, 21.753], [5.285, 7.296, 23.755], [0.004, 3.463, 23.342], [8.868, 0.016, 18.36], [7.538, 8.365, 16.079], [1.177, 3.926, 18.019], [7.673, 5.302, 17.786], [1.932, 10.401, 18.361], [8.348, 1.273, 20.936], [0.475, 10.298, 19.971], [9.581, 9.053, 23.157], [0.096, 5.677, 18.076], [3.928, 5.181, 19.451], [5.676, 8.964, 17.954], [9.74, 1.524, 19.369], [8.047, 8.031, 23.929], [8.334, 6.156, 21.391], [9.197, 5.083, 22.916], [5.714, 1.93, 21.929], [4.581, 1.531, 19.324], [2.737, 2.09, 22.28], [4.917, 5.37, 21.507], [2.799, 0.872, 20.006], [2.352, 4.996, 22.759], [3.001, 10.472, 23.521], [8.506, 8.987, 21.447], [6.409, 3.852, 21.774], [5.524, 6.39, 15.984], [3.332, 9.235, 21.235], [2.235, 3.797, 19.798], [10.28, 6.743, 23.402], [4.196, 8.91, 22.991], [1.488, 7.111, 18.662], [2.468, 9.536, 14.592], [4.654, 3.63, 23.836], [5.515, 10.491, 23.482], [8.042, 3.27, 22.82], [0.332, 8.67, 17.94], [0.072, 7.254, 20.154], [9.031, 5.558, 19.469], [5.095, 3.436, 19.95], [9.408, 1.775, 22.699], [4.857, 4.364, 17.704], [0.229, 0.325, 23.309], [2.587, 6.547, 20.339], [6.582, 3.732, 18.385], [6.851, 0.09, 21.856], [6.617, 7.203, 17.463], [5.247, 6.756, 19.202], [2.9, 7.323, 23.217], [1.71, 0.194, 21.788], [10.286, 1.45, 14.898], [1.316, 6.8, 22.01], [5.821, 8.744, 21.588], [0.318, 1.911, 21.181], [10.498, 4.976, 21.263], [0.858, 8.769, 22.125], [2.934, 8.641, 18.597], [8.194, 7.455, 18.909], [1.657, 10.223, 16.339], [6.306, 1.837, 18.004], [4.213, 4.283, 15.414], [0.703, 2.293, 13.152], [1.467, 1.63, 15.967], [9.69, 9.639, 15.93], [6.244, 7.469, 14.154], [4.002, 2.1, 12.07], [2.291, 0.914, 14.038], [5.69, 1.695, 13.237], [0.047, 8.051, 12.472], [6.482, 10.391, 13.548], [4.247, 10.136, 11.503], [6.899, 2.828, 12.067], [9.698, 3.478, 18.854], [7.607, 8.708, 11.616], [5.632, 0.198, 16.256], [3.745, 0.829, 17.649]]}, "structure_after_r2SCAN": {"cell_angstrom": [10.5, 10.5, 29.0], "elements": "O O O Si O O Si Si O O O O O O Si O O Si Si O O O Si O O Si Si Si Si O O O Si Si O O O O O O O O O Si O Si O O O O O O Si Si Si O Si O Si O Si O O Si O Si Si O O O O O O O Hf Hf O O O Hf O O O Hf O Hf Hf O O O O Hf O Hf O O Hf O Hf O Hf O O Hf O Hf O O O O O O Hf O O O O Hf Hf Hf O O O O O Hf O Hf O O O Hf Hf Hf O O Hf O Hf O O O O O O O O Pm Pm Mg Pm Pm O O Mg Pm O O O O O Pm O", "tags": "0101010001001100011110011111000000101000011100110011001110000000111100112121111221111222211111112111122221221222211122112221111212112112212211211111111111111111111", "positions_angstrom": [[1.491, 1.993, 8.693], [2.707, 3.63, 10.462], [9.067, 2.102, 5.188], [6.57, 4.291, 12.046], [9.126, 8.83, 7.345], [2.927, 4.038, 13.148], [10.117, 4.784, 8.069], [3.852, 3.66, 6.357], [1.049, 8.034, 7.412], [6.084, 8.192, 9.409], [8.272, 7.332, 5.345], [5.706, 0.946, 7.915], [7.392, 2.047, 9.751], [0.61, 9.943, 9.047], [5.2, 6.271, 6.971], [8.322, 10.027, 5.15], [3.523, 3.583, 7.917], [0.712, 0.944, 9.693], [3.678, 3.66, 11.797], [10.104, 5.692, 12.144], [7.712, 4.994, 11.071], [2.605, 4.09, 5.444], [10.39, 8.672, 8.348], [2.299, 8.569, 12.452], [6.409, 5.015, 13.454], [8.411, 1.971, 11.075], [7.893, 9.809, 12.718], [9.328, 4.731, 11.155], [1.323, 4.971, 5.819], [8.034, 4.657, 5.541], [4.728, 7.453, 5.965], [4.507, 6.543, 8.419], [7.152, 0.854, 8.666], [3.943, 8.838, 6.261], [3.402, 8.054, 10.173], [4.949, 4.838, 6.267], [10.007, 4.78, 9.66], [9.481, 3.463, 7.365], [6.614, 1.457, 5.469], [8.233, 0.871, 7.447], [0.058, 4.29, 5.079], [7.588, 10.094, 9.499], [1.738, 0.84, 11.06], [4.466, 8.03, 8.987], [1.112, 4.947, 7.447], [1.286, 8.006, 5.799], [9.786, 1.438, 10.118], [3.79, 1.436, 9.588], [4.82, 10.1, 5.834], [6.773, 6.34, 7.232], [9.444, 3.178, 11.718], [9.278, 8.096, 9.627], [9.26, 3.594, 5.748], [5.319, 1.043, 6.324], [2.89, 2.723, 9.109], [4.359, 8.868, 14.923], [3.419, 0.885, 11.068], [9.29, 6.03, 7.43], [9.034, 8.709, 5.721], [0.013, 8.662, 5.071], [8.076, 6.075, 6.348], [2.578, 8.879, 5.411], [1.52, 6.485, 5.322], [8.101, 0.973, 5.824], [9.062, 9.089, 13.548], [3.73, 8.48, 11.694], [7.625, 8.584, 9.952], [4.784, 7.538, 12.345], [3.565, 8.89, 7.84], [4.25, 2.17, 5.928], [5.08, 4.319, 11.344], [8.48, 0.632, 12.015], [7.066, 4.889, 23.0], [1.057, 1.341, 17.868], [4.354, 5.126, 23.099], [4.826, 8.241, 19.445], [5.256, 2.04, 14.99], [5.748, -0.37, 19.852], [7.668, 3.673, 19.908], [4.471, 1.223, 23.139], [8.378, -0.226, 23.141], [2.754, 5.14, 17.649], [0.824, 8.04, 14.54], [9.585, 8.432, 19.288], [1.974, 3.133, 15.934], [7.136, 6.816, 22.313], [1.572, 3.082, 21.53], [5.432, 6.839, 23.532], [0.152, 3.006, 23.119], [9.087, -0.411, 18.076], [7.626, 7.996, 15.834], [1.289, 3.51, 17.809], [7.768, 4.888, 17.554], [2.07, 9.955, 18.195], [8.497, 0.81, 20.704], [0.617, 9.849, 19.758], [9.728, 8.596, 22.934], [0.221, 5.24, 17.888], [4.08, 4.734, 19.25], [5.8, 8.588, 17.732], [9.875, 1.102, 19.15], [8.194, 7.574, 23.706], [8.481, 5.699, 21.168], [9.344, 4.626, 22.693], [5.861, 1.472, 21.706], [4.718, 1.102, 19.124], [2.885, 1.632, 22.057], [5.064, 4.913, 21.284], [2.955, 0.424, 19.808], [2.5, 4.538, 22.536], [3.149, 10.015, 23.298], [8.653, 8.53, 21.224], [6.556, 3.394, 21.551], [5.491, 6.08, 15.86], [3.47, 8.784, 21.017], [2.384, 3.366, 19.575], [10.427, 6.286, 23.179], [4.344, 8.453, 22.769], [1.631, 6.664, 18.43], [2.512, 9.254, 14.471], [4.801, 3.173, 23.614], [5.662, 10.034, 23.259], [8.189, 2.813, 22.598], [0.454, 8.199, 17.708], [0.212, 6.821, 19.93], [9.144, 5.125, 19.246], [5.262, 2.988, 19.74], [9.555, 1.318, 22.476], [4.97, 3.891, 17.524], [0.376, -0.132, 23.086], [2.724, 6.096, 20.105], [6.732, 3.283, 18.142], [6.998, -0.367, 21.633], [6.738, 6.824, 17.25], [5.382, 6.334, 18.985], [3.047, 6.866, 22.995], [1.858, -0.264, 21.566], [10.338, 1.102, 14.898], [1.464, 6.343, 21.787], [5.969, 8.287, 21.366], [0.458, 1.469, 20.949], [10.643, 4.52, 21.034], [1.006, 8.312, 21.902], [3.064, 8.205, 18.388], [8.322, 7.032, 18.688], [1.691, 9.852, 16.203], [6.449, 1.373, 17.798], [4.22, 4.012, 15.358], [0.834, 2.205, 13.352], [1.586, 1.236, 15.897], [9.795, 9.293, 15.81], [6.124, 7.262, 14.089], [4.054, 2.021, 12.059], [2.348, 0.663, 13.951], [5.772, 1.509, 13.221], [0.116, 7.783, 12.495], [6.611, 10.193, 13.61], [4.204, 10.066, 11.514], [7.024, 2.687, 12.127], [9.806, 3.041, 18.6], [7.594, 8.594, 11.586], [5.701, -0.109, 16.088], [3.865, 0.407, 17.439]]}, "notes_on_the_results": {"known_limit": "Where our DFT code holds a lanthanide's 4f shell in the core, it uses pslibrary's PAW files with an added f projector. That projector was set by agreement with VASP, so a repeat in VASP isn't wholly independent. "}, "run_times": ["melt and quench of 2 cells with the learned potential PET-MAD, 64 runs (163 atoms): 2,687 to 6,973 s each on 4 vCPUs (AMD EPYC, Intel Xeon).", "r²SCAN relaxation in our DFT code, 128 runs (163 atoms): 160 to 1,145 s each on 16 vCPUs (AMD EPYC, Intel Xeon).", "HSE06 single point in our DFT code, 4 runs (163 atoms): 549 to 961 s each on 16 vCPUs (AMD EPYC, Intel Xeon)."]}